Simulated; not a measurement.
{"formula": "Co3AuAl4", "space_group": "P4/mmm", "property": "optical response and colour of a metal", "method": {"name": "r²SCAN", "program": "dft", "known_error": "In our tests on 21 metals, its reflectance near 633 nm missed the measured one by 4 percentage points in the median, but by 19 to 28 in copper, TiN and AuAl₂, and in an earlier test by 38 in VN."}, "notes": ["The spectrum is that of independent particles, without local fields or spin–orbit coupling. The free electrons' damping isn't calculated, but taken as 0.1 eV. The transitions between bands are smeared by 0.1 eV, and their lifetimes, which would smooth peaks and dips, are left out.", "A reflectance is a flat surface's at normal incidence, and the colour is that of its mirror reflection in daylight. They and ε are means over polarisations. The film is free-standing and has that mean ε, and the sunlight is AM1.5G. The sphere is far smaller than the wavelength, and a value for a range is a mean over photon energy. The dip is the lowest clear local minimum from 390 to 750 nm, and its place is only rough.", "These are the figures of the magnetic order that is given, and can change much with that order. The plasma energy and colour can be far off if the moments are false.", "The lowest plasmon is taken as the first energy at which ε₁ rises through zero with an ε₂ under 2, or under 5 if that zero is sharp. The strongest peak of energy loss can lie far higher. Over 8 eV ε₁ often grazes zero, so the plasmon can be many eV wide, and another zero could have counted. Its energy hasn't been tested against measurement.", "The remaining notes are on the crystal's structure and ground state.", "r²SCAN puts the magnetic metals Cr, Fe and Co too low in energy beside many of their compounds, so one that has been made can seem unstable, most of all where that element is among its competing phases.", "r²SCAN can give a metal moments that are too large, or that the real one lacks, and can choose the wrong order."], "values": {"unscreened_plasma_energy_of_free_electrons_eV": 5.79, "polarisation_of_plasmon_and_onset": "none, as they are those of the mean ε", "lowest_plasmon_eV": 18.83, "interband_onset_eV": null, "reflectance_percent": {"450 nm": 45, "550 nm": 41, "633 nm": 36, "650 nm": 36}, "permittivity_at_633_nm": {"ε1": 5.5, "ε2": 10}, "dip_in_reflectance": {"wavelength_nm": 700, "reflectance_percent": 34}, "interband_ε2": {"0.5 eV": 27, "0.75 eV": 13, "1 eV": 9.8, "1.25 eV": 8.8, "1.5 eV": 7.1, "2 eV": 9.9, "3 eV": 12, "5 eV": 9.3}, "colour_CIELAB": {"L*": 70, "a*": -4, "b*": -4, "C*": 6}, "sunlight_absorbed_by_an_opaque_piece_percent": 46, "daylight_through_a_10_nm_film_percent": 33, "width_of_hyperbolic_range_eV": 0.0, "absorption_of_a_small_sphere_in_water_um2_per_um3": {"400 to 700 nm": 15, "700 to 1350 nm": 11}, "mean_interband_ε2_from_800_to_2500_nm": 12}, "structure": {"cell": {"a": 4.115, "c": 5.978}, "sites": [["Co", "1a", 0, 0, 0], ["Co", "1b", 0, 0, 0.5], ["Co", "1c", 0.5, 0.5, 0], ["Au", "1d", 0.5, 0.5, 0.5], ["Al", "4i", 0, 0.5, 0.2278]], "relaxed_in": "r²SCAN", "starting_structure": "a calculated one from the Alexandria database"}, "ground_state": {"method": "r²SCAN", "program": "dft", "energy_above_hull_meV_per_atom": 49, "magnetic_order": "ferromagnetic"}, "notes_on_the_results": {"notes": ["The free electrons' plasma energy is 5.79 eV (5.8 across c and 5.7 along c). The mean ε₁ first rises through zero at 1.62 eV, but with an ε₂ of 7.9 that is too damped to count as a plasmon. The lowest zero that is sharp, or has little loss, is the plasmon at 18.83 eV.", "Up to 8 eV, the mean ε₂ of the transitions between bands has a local peak of 15 at 2.5 eV. It is already over 1 at 0.3 eV, the lowest energy that is looked at, so no onset is given. A clear window, in which it stays under 1 just above the plasmon, is looked for only where the plasmon lies under 5 eV.", "Between 0.5 and 5 eV, a small sphere of it in water absorbs with its most prominent peak at 1.52 eV, where its cross-section for each volume is 20 μm² per μm³ and ε is −2.1 + 7.6i for the polarisation that absorbs most. By 5 eV that cross-section has risen further, to 44. The sphere's plasmon needs ε₁ near −3.5 and a small ε₂.", "From 2.90 eV to 2.98 eV, ε₁ is negative for one polarisation and positive for another, and that is the widest of several such stretches. But to count as hyperbolic it has to be larger in size than ε₂ in both, and no such range is 0.05 eV wide. Within that stretch it comes nearest at 2.96 eV, where ε is 2.5 + 12i across c and −0.08 + 12i along c."]}, "run_times": {"this_property": ["r²SCAN single point with independent-particle optics (8 atoms, 864 k-points, 92 bands, k·p interpolation between the k-points, spin-polarised): 2.1 min on 4 vCPUs (Intel Xeon)."]}}